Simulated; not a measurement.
{"guest": "Sb", "face": "Al₃Sc(111)", "about": "Sb in place of Al, from the face inwards. That bears on whether it gathers at the face of a growing film of Al3Sc, or is buried in it. The face was cut from the crystal with a = 4.09 Å, with Al and Sc outermost.", "method": "Plane-wave PAW DFT in VASP 6.6.1, with its usual datasets at 450 eV. rev-vdW-DF2 made the structures, from the proposals of the learned potential PET-MAD. RPBE, BEEF-vdW and r²SCAN+rVV10 are single points on those, with all lengths scaled to each one's own lattice. The face is an ideal one, in a small cell with no other defect, and energies are electronic unless they say otherwise. The slab is Al54Sc18, 12.0 Å thick with its lowest 24 atoms held, in a cell of 0.87 nm² by 25.3 Å. Its k-mesh is 2×2 shifted for structures and 4×4 shifted for energies, which are extrapolated from a Gaussian smearing of 0.2 eV, and have a dipole correction. The slab's runs have no spin, and each state was tested for a magnet from one start in rev-vdW-DF2. Against rev-vdW-DF2's, lengths are +1.1% in RPBE, +0.1% in BEEF-vdW, -0.3% in r²SCAN+rVV10. The guest is counted from SbH3 less 3/2 H2, in the gas, and the atom that it replaces from solid Al, which needn't be in equilibrium with this compound.", "search": "One Al atom was replaced in each of 3 of its planes. At each site, PET-MAD relaxed 32 starts up to 1.5 Å off the site, and DFT the lowest one or two that stayed within 2.4 Å of it and left the other atoms on theirs. Any structure in which whole planes of the film had slid was set aside, even if lower, since these values are for the unfaulted film. The guest may be lower between the atoms, on top of the face, or where a neighbour has filled the site, none of which is sought here, and nor is any barrier.", "known_errors": ["Our check against measurements, mostly quoted ones, had only lone atoms in pure metals, with no halogen and only two on a lattice site. It added the interstitials' zero-point energies. For the deepest H's energy against the enthalpy of solution in the bulk, in 14 cases (H), rev-vdW-DF2 was off by a mean 0.11 eV (24% of their mean size), and by 21% in the changes between them, which met our mark. The first figure is 42% in RPBE, 52% in BEEF-vdW and 23% in r²SCAN+rVV10. For the face's state against the deepest, beside the enthalpy of segregation, in 15 cases (C, S, Si and H), rev-vdW-DF2 was off by a mean 0.29 eV (23% of their mean size), and by 56% in the changes between them, which missed our mark. The first figure is 25% in RPBE, 25% in BEEF-vdW and 30% in r²SCAN+rVV10. Those on a lattice site were off by 0.70 eV (50%) and 0.75 eV (79%), against measurements that we had marked beforehand as weak.", "In random samples, the differences between a case's states and tops moved by a mean 0.01 eV (1% of their mean size) and at most 0.10 eV, in 174 cases, with two more k-points each way in rev-vdW-DF2. Lone atoms' formation energies then moved by a mean 0.01 eV (1% of their mean size) and at most 0.14 eV, in 171 cases. The Bader charges' grid wasn't tested.", "Our DFT code, a second code with its own datasets, differed on the energies between states and tops by a mean 0.02 eV (1% of their mean size) and at most 0.14 eV, in 122 cases, and in r²SCAN+rVV10 by a mean 0.02 eV (1% of their mean size) and at most 0.15 eV, in 122 cases. It didn't repeat the formation energies.", "On lattice sites, a larger slab moved those differences in rev-vdW-DF2 by a mean 0.11 eV (13% of their mean size) and at most 0.53 eV, in 18 cases, and the formation energies by a mean 0.09 eV (5% of their mean size) and at most 0.59 eV, in 20 cases.", "Between the atoms, a larger slab moved those differences in rev-vdW-DF2 by a mean 0.08 eV (4% of their mean size) and at most 0.37 eV, in 9 cases, and the formation energies by a mean 0.05 eV (4% of their mean size) and at most 0.20 eV, in 9 cases.", "With three times the starts, on the same potential, 1 of 119 states and 1 of 15 tops were new or over 0.05 eV lower."], "sites": [{"site_under_the_outermost_atoms_Å": 0.0, "the_guest_lies": "in the site", "formation_energy_eV": {"rev-vdW-DF2": -2.37, "RPBE": -1.88, "BEEF-vdW": -2.21, "r²SCAN+rVV10": -2.41, "range": "0.53 eV, 24% of their mean size", "signs": "agree"}, "energy_over_that_at_4.9_Å_eV": {"rev-vdW-DF2": -1.36, "RPBE": -1.4, "BEEF-vdW": -1.48, "r²SCAN+rVV10": -1.5, "range": "0.14 eV, 10% of their mean size", "signs": "agree"}, "in_rev-vdW-DF2": {"move_off_the_site_Å": 0.27, "height_over_the_clean_face's_outermost_atoms_Å": 0.26, "nearest_neighbours_Å": {"Sc": [2.91, 2.91, 3.23], "Al": [3.01, 3.01, 3.02, 3.02, 3.31, 3.31]}, "bader_charge_e": -1.01, "largest_move_of_a_film_atom_Å": 0.12, "it_and_its_neighbours_Å": "Sb 0.00 0.00 0.26; Sc 2.49 -1.40 -0.25; Sc -2.46 1.46 -0.25; Al 0.02 -2.99 -0.08; Al -2.60 -1.48 -0.08; Al 2.58 1.54 -0.06; Al 0.04 3.00 -0.06; Sc -0.80 -1.39 -2.55; Al 1.72 0.05 -2.57; Al -0.82 1.51 -2.57"}}, {"site_under_the_outermost_atoms_Å": 2.5, "the_guest_lies": "in the site", "formation_energy_eV": {"rev-vdW-DF2": -1.29, "RPBE": -0.74, "BEEF-vdW": -1.0, "r²SCAN+rVV10": -1.18, "range": "0.55 eV, 52% of their mean size", "signs": "agree"}, "energy_over_that_at_4.9_Å_eV": {"rev-vdW-DF2": -0.28, "RPBE": -0.25, "BEEF-vdW": -0.27, "r²SCAN+rVV10": -0.28, "range": "0.03 eV, 11% of their mean size", "signs": "agree"}, "in_rev-vdW-DF2": {"move_off_the_site_Å": 0.05, "height_over_the_clean_face's_outermost_atoms_Å": -2.46, "nearest_neighbours_Å": {"Sc": [2.83, 2.88, 2.88, 2.92], "Al": [2.94, 2.94, 3.05, 3.05, 3.08, 3.08, 3.13, 3.13]}, "bader_charge_e": -1.3, "largest_move_of_a_film_atom_Å": 0.22, "it_and_its_neighbours_Å": "Sb 0.00 0.00 -2.46; Sc 0.86 1.50 -0.22; Sc -2.47 1.48 -2.58; Sc 2.52 -1.40 -2.58; Sc -0.81 -1.40 -4.89; Al -2.55 -1.46 -2.51; Al 0.01 -2.94 -2.51; Al 0.01 3.05 -2.48; Al 2.64 1.53 -2.48; Al -0.85 1.52 -5.00; Al 1.74 0.03 -5.00; Al 0.89 -1.44 0.17; Al -1.69 0.05 0.17"}}, {"site_under_the_outermost_atoms_Å": 4.9, "the_guest_lies": "in the site", "formation_energy_eV": {"rev-vdW-DF2": -1.01, "RPBE": -0.49, "BEEF-vdW": -0.73, "r²SCAN+rVV10": -0.9, "range": "0.52 eV, 66% of their mean size", "signs": "agree"}, "in_rev-vdW-DF2": {"move_off_the_site_Å": 0.03, "height_over_the_clean_face's_outermost_atoms_Å": -4.89, "nearest_neighbours_Å": {"Sc": [2.88, 2.88, 2.88, 2.9], "Al": [2.98, 2.98, 3.0, 3.0, 3.02, 3.02, 3.07, 3.07]}, "bader_charge_e": -1.34, "largest_move_of_a_film_atom_Å": 0.17, "it_and_its_neighbours_Å": "Sb 0.00 0.00 -4.89; Sc 0.84 1.46 -2.56; Sc -2.49 1.45 -4.90; Sc 2.50 -1.43 -4.90; Sc -0.82 -1.43 -7.28; Al 0.02 -2.98 -4.92; Al -2.59 -1.48 -4.92; Al 0.01 3.00 -4.90; Al 2.60 1.51 -4.90; Al -0.85 1.51 -7.36; Al 1.73 0.02 -7.36; Al -1.74 0.06 -2.37; Al 0.93 -1.48 -2.37"}}], "run_times": ["rev-vdW-DF2 single points on a crystal at several volumes in VASP, 2 runs (1 to 4 atoms): 364 to 396 s each on 16 vCPUs (AMD EPYC).", "RPBE single points on a crystal at several volumes in VASP, 2 runs (1 to 4 atoms): 19 to 30 s each on 16 vCPUs (AMD EPYC).", "BEEF-vdW single points on a crystal at several volumes in VASP, 2 runs (1 to 4 atoms): 347 to 408 s each on 16 vCPUs (AMD EPYC).", "r²SCAN+rVV10 single points on a crystal at several volumes in VASP, 2 runs (1 to 4 atoms): 100 to 170 s each on 16 vCPUs (AMD EPYC).", "a search with the learned potential PET-MAD, 4 runs (72 atoms): 64 to 69 s each on 16 vCPUs (AMD EPYC, Intel Xeon).", "rev-vdW-DF2 relaxation of a slab in VASP, with the learned potential PET-MAD choosing the steps, 5 runs (72 atoms): 383 to 415 s each on 16 vCPUs (AMD EPYC, Intel Xeon).", "rev-vdW-DF2 single point on a slab in VASP, with Bader's charges by critic2, 4 runs (72 atoms): 544 to 583 s each on 16 vCPUs (AMD EPYC).", "RPBE, BEEF-vdW and r²SCAN+rVV10 single points on a slab in VASP, 4 runs (72 atoms): 2,685 to 3,068 s each on 16 vCPUs (AMD EPYC, Intel Xeon).", "rev-vdW-DF2 test for spin in VASP, 4 runs (72 atoms): 769 to 1,505 s each on 16 vCPUs (AMD EPYC).", "rev-vdW-DF2 relaxation of a molecule, and its single points in four functionals, in VASP, 2 runs (2 to 4 atoms): 132 to 213 s each on 16 vCPUs (AMD EPYC)."]}